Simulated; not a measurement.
{"material": "amorphous SiO₂/largely crystalline HfO₂ with an oxide layer of 50% Mg and 50% Nb, at 10.9×10¹⁴ cations/cm²", "family": "thinner and thicker dipole layers between amorphous silica and largely crystalline hafnia", "design": {"dopant": "Mg", "codopant": "Nb", "share": 50, "cations": 12}, "added_cations_1e14_per_cm2": {"Mg": 5.44, "Nb": 5.44}, "method": "Learned potentials made this structure. NEP89 quenched the two films, and PET-MAD relaxed them, and then, with every mass set to 25 u, melted the middle of the stack at 5000 K, held it at 3200 K for 4.5 ps, cooled it to 1400 K in 9 ps and then to 100 K, and relaxed it. r²SCAN at 500 eV (PAW, Γ point, dipole correction) then relaxed it for up to 12 steps, towards 0.12 eV/Å. Atoms tagged 0 stayed where the potentials put them, and those tagged 2 moved as one body. The undoped stacks' and crystalline oxides' values were calculated beforehand in the DFT code, with the same PAW files. A threshold shift is the vacuum step of a blank, which is the same stack with a layer of HfO₂, less this stack's. The blank's layer has as many cations as this one. What HSE06 adds to the blank is taken from a blank with eight. No cell was tested for whether bonds still join the silica to the hafnia.", "check_against_measurements": "At this dose the method failed its check. With La, Al and Y, mean shifts from the blank were 0.37 V off, where predicting no shift gives 0.29, though the three came out in the measured order. From the stack with no layer, which wasn't the check's zero, they were 0.20 V off. The measured values were interpolated or scaled from other doses, and the other elements and quantities are unchecked at this one. Measured with Mg alone, in other stacks: −0.2 V (Ritzenthaler et al., ICICDT 2015) and −0.5 V (Sato et al., VLSI Symposium 2008), both at unknown doses. No measured shift was compared for Nb.", "limits": "There is no silicon channel, gate metal or fixed charge, and the layer was put at the interface by hand. The potentials have no explicit long-range electrostatics. PET-MAD's energies favour large dipoles more than r²SCAN's do, so it probably exaggerates differences between layers. The slab's free faces can set its gap. The melt's height is fixed by an assumed volume for each oxide, which the added thickness mostly repeats.", "note": "This is one small glass. Its step scatters from glass to glass by 0.6 to 1.2 V, depending on the layer, so only the mean of many is a prediction. A state's shares are as the DFT code divides it among the atoms, and another division would give other shares.", "zero_of_the_shifts": "The blank only adds HfO₂ to HfO₂, which should shift nothing, yet its vacuum step lies 0.41 ± 0.05 V from that of the stack with no layer, for an unknown cause. So the zero of these shifts is unsure by about that much, and those from the blank were mostly more negative than the measured ones. This layer's mean shift is negative from the blank and positive from the stack with no layer, so the calculation doesn't show which way it moves a threshold.", "threshold_shift_of_all_cells_V": {"mean": -0.16, "standard_error": 0.075, "cells": 128, "mean_from_the_stack_with_no_layer": 0.25}, "r2SCAN": {"vacuum_step_hafnia_less_silica_eV": -0.932, "slab_gap_eV": 2.861, "highest_filled_state_shares": {"Si": 0.0, "O": 0.95, "Hf": 0.05, "Mg": 0.0, "Nb": 0.0}, "lowest_empty_state_shares": {"Si": 0.01, "O": 0.3, "Hf": 0.04, "Mg": 0.0, "Nb": 0.65}, "threshold_shift_V": -0.911, "largest_force_left_eV_per_angstrom": 0.054, "dopants": {"Mg": {"effective_coordination_number": 4.28, "oxygen_bond_angstrom": 2.016, "share_of_its_oxygens_on_Si": 0.59, "share_of_its_oxygens_on_Hf": 0.23}, "Nb": {"effective_coordination_number": 4.67, "oxygen_bond_angstrom": 1.935, "share_of_its_oxygens_on_Si": 0.3, "share_of_its_oxygens_on_Hf": 0.44}}, "Si_O_Si_bridges": 41, "oxygens_on_one_Si": 15, "O_O_bonds": 0}, "structure_from_the_learned_potentials": {"cell_angstrom": [10.5, 10.5, 30.0], "elements": "Si O O O O Si O Si O O O O O O O O Si O O O O Si Si O Si Si Si Si O O O O O O O O O Si O O O Si Si O O O Si O Si Si Si Si O O Si O O O O O O O Si Si O O Si Si O Si O O Hf O O O Hf O O Hf O Hf Hf Hf O O O Hf Hf Hf O O O O O O O O O O O Hf O Hf Hf O O O Hf Hf O Hf O Hf O O O O O Hf Hf O O O O O Hf O O O O Hf Hf O Hf O O O O O O O Hf Hf O O Mg O O Nb O O O O Mg O Nb O O O Mg O Nb O Nb O Mg Nb O Mg O O O O Nb O Mg", "tags": "111110011001101000000000011101110111111111001001100110110110101100000001212111111121211212121212122122221121111111212222212221112212211122221222111111111111111111111111111111111", "positions_angstrom": [[1.704, 9.382, 11.145], [5.86, 3.906, 10.982], [10.377, 8.529, 16.844], [2.282, 7.949, 10.676], [4.154, 0.152, 10.25], [8.188, 0.898, 6.698], [1.486, 5.811, 5.049], [4.4, 0.283, 11.875], [4.595, 3.809, 13.856], [5.612, 6.841, 7.045], [10.018, 4.666, 8.308], [7.852, 2.341, 10.028], [0.656, 1.617, 14.169], [2.063, 1.444, 7.669], [8.897, 9.06, 10.11], [3.98, 1.221, 5.72], [5.26, 0.381, 6.291], [0.76, 6.857, 7.364], [5.217, 0.581, 7.891], [10.128, 4.132, 5.802], [8.543, 2.496, 7.024], [6.962, 6.324, 7.844], [1.515, 7.2, 5.958], [6.756, 0.891, 5.886], [4.861, 9.972, 8.999], [1.998, 6.398, 11.032], [9.425, 2.05, 10.404], [9.951, 9.984, 17.413], [9.312, 0.175, 5.723], [3.865, 1.529, 12.845], [8.117, 5.25, 11.257], [2.404, 6.922, 14.445], [3.102, 7.544, 6.171], [0.279, 9.18, 11.92], [5.26, 9.662, 12.648], [2.738, 10.081, 12.172], [6.291, 9.363, 9.671], [9.984, 1.589, 15.24], [1.498, 10.357, 9.872], [10.34, 1.699, 9.114], [6.535, 5.471, 9.108], [6.772, 2.6, 11.258], [1.259, 4.335, 5.762], [4.125, 8.691, 8.306], [1.63, 5.651, 9.641], [7.865, 5.227, 6.978], [2.407, 1.551, 6.038], [9.53, 4.758, 13.475], [8.872, 4.129, 12.14], [0.943, 5.465, 8.185], [9.067, 4.085, 7.057], [7.776, 9.149, 8.97], [7.754, 2.995, 12.537], [0.387, 9.993, 7.588], [9.28, 9.694, 11.56], [3.226, 6.584, 21.218], [1.448, 0.438, 5.342], [9.42, 0.803, 11.434], [8.486, 1.063, 14.874], [7.754, 7.709, 8.276], [9.981, 3.352, 11.214], [8.077, 10.421, 8.043], [6.557, 5.386, 10.721], [4.492, 2.231, 14.211], [0.643, 8.482, 5.405], [5.111, 9.277, 5.966], [0.287, 9.986, 5.964], [4.492, 8.036, 6.85], [2.027, 2.975, 5.305], [0.948, 0.635, 8.589], [1.867, 4.512, 7.265], [3.321, 1.735, 15.239], [8.384, 9.705, 23.413], [5.483, 1.409, 17.28], [4.503, 9.698, 24.899], [1.972, 9.697, 17.523], [1.969, 2.799, 19.652], [3.293, 0.968, 19.08], [10.478, 0.756, 16.579], [1.846, 6.044, 19.889], [8.721, 9.644, 21.179], [9.609, 7.759, 20.677], [0.549, 0.944, 24.51], [4.562, 8.025, 20.754], [7.268, 0.956, 23.13], [8.559, 6.168, 21.341], [7.876, 4.253, 19.188], [5.8, 0.951, 24.523], [7.058, 6.155, 18.346], [3.141, 6.189, 23.419], [3.243, 9.75, 21.294], [1.694, 9.691, 24.937], [3.216, 4.474, 19.498], [4.503, 6.193, 24.901], [5.826, 6.996, 19.671], [1.695, 6.189, 24.938], [10.315, 2.954, 19.11], [6.948, 6.205, 24.951], [1.698, 2.69, 24.937], [1.477, 9.5, 14.728], [4.553, 4.449, 22.936], [0.551, 7.942, 24.514], [4.549, 0.946, 22.938], [0.55, 4.442, 24.513], [4.002, 10.125, 17.518], [5.962, 9.578, 17.909], [4.506, 2.701, 24.892], [8.865, 5.573, 17.258], [6.414, 2.876, 18.575], [1.852, 9.814, 19.609], [5.949, 1.625, 14.611], [4.458, 1.007, 20.888], [3.705, 8.814, 19.065], [9.548, 4.448, 20.745], [9.796, 0.956, 22.926], [8.314, 10.05, 17.247], [9.8, 7.95, 22.93], [4.553, 7.941, 22.941], [9.753, 9.705, 24.884], [5.8, 4.451, 24.525], [8.386, 6.205, 23.419], [5.763, 2.287, 20.264], [7.271, 7.953, 23.133], [6.949, 2.702, 24.945], [6.946, 9.702, 24.943], [7.816, 2.462, 17.121], [9.31, 3.704, 17.535], [5.519, 4.615, 17.967], [2.022, 0.941, 23.122], [9.754, 6.199, 24.892], [8.738, 2.674, 21.316], [8.384, 2.706, 23.414], [3.139, 9.692, 23.42], [1.846, 4.418, 14.219], [9.554, 0.976, 20.669], [1.097, 8.085, 20.335], [9.798, 4.453, 22.93], [2.027, 7.94, 23.129], [7.271, 4.458, 23.135], [2.023, 4.441, 23.124], [3.154, 2.458, 21.276], [9.756, 2.701, 24.886], [5.802, 7.949, 24.528], [3.139, 2.693, 23.415], [3.765, 8.667, 16.106], [8.232, 7.953, 19.135], [6.389, 8.401, 11.75], [1.052, 1.046, 20.469], [2.284, 3.375, 17.439], [3.856, 5.598, 13.805], [0.056, 6.882, 15.156], [3.85, 5.253, 15.833], [5.906, 6.663, 11.338], [7.856, 0.906, 19.405], [6.894, 0.277, 13.308], [10.233, 10.058, 19.019], [0.639, 5.736, 13.808], [8.046, 9.333, 12.523], [0.697, 6.364, 12.033], [6.016, 1.249, 11.661], [2.211, 0.584, 13.786], [10.303, 6.081, 19.609], [7.241, 9.648, 19.259], [6.927, 7.133, 16.665], [3.504, 4.838, 17.569], [6.477, 9.701, 15.227], [5.56, 7.951, 15.526], [6.95, 0.674, 16.171], [2.393, 6.351, 17.912], [1.753, 2.923, 15.5], [1.082, 4.306, 20.746], [5.888, 9.768, 20.611], [5.194, 6.747, 14.029], [3.164, 5.748, 11.968], [1.757, 8.236, 15.86], [10.19, 3.132, 15.848], [8.959, 7.236, 16.29]]}, "structure_after_r2SCAN": {"cell_angstrom": [10.5, 10.5, 30.0], "elements": "Si O O O O Si O Si O O O O O O O O Si O O O O Si Si O Si Si Si Si O O O O O O O O O Si O O O Si Si O O O Si O Si Si Si Si O O Si O O O O O O O Si Si O O Si Si O Si O O Hf O O O Hf O O Hf O Hf Hf Hf O O O Hf Hf Hf O O O O O O O O O O O Hf O Hf Hf O O O Hf Hf O Hf O Hf O O O O O Hf Hf O O O O O Hf O O O O Hf Hf O Hf O O O O O O O Hf Hf O O Mg O O Nb O O O O Mg O Nb O O O Mg O Nb O Nb O Mg Nb O Mg O O O O Nb O Mg", "tags": "111110011001101000000000011101110111111111001001100110110110101100000001212111111121211212121212122122221121111111212222212221112212211122221222111111111111111111111111111111111", "positions_angstrom": [[1.638, 9.397, 11.166], [5.8, 3.909, 10.944], [9.896, 8.575, 16.82], [2.191, 7.961, 10.698], [4.103, 0.128, 10.235], [8.188, 0.898, 6.698], [1.486, 5.811, 5.049], [4.325, 0.32, 11.856], [4.409, 3.903, 13.841], [5.612, 6.841, 7.045], [10.018, 4.666, 8.308], [7.818, 2.355, 10.002], [0.405, 1.577, 14.251], [2.063, 1.444, 7.669], [8.883, 9.059, 10.118], [3.98, 1.221, 5.72], [5.26, 0.381, 6.291], [0.76, 6.857, 7.364], [5.217, 0.581, 7.891], [10.128, 4.132, 5.802], [8.543, 2.496, 7.024], [6.962, 6.324, 7.844], [1.515, 7.2, 5.958], [6.756, 0.891, 5.886], [4.861, 9.972, 8.999], [1.88, 6.414, 11.057], [9.388, 2.062, 10.394], [9.455, 9.997, 17.455], [9.312, 0.175, 5.723], [3.751, 1.623, 12.709], [8.057, 5.245, 11.232], [2.127, 6.952, 14.445], [3.102, 7.544, 6.171], [0.216, 9.224, 11.958], [5.183, 9.713, 12.652], [2.665, 10.098, 12.199], [6.284, 9.368, 9.67], [9.699, 1.581, 15.284], [1.468, 10.365, 9.886], [10.329, 1.699, 9.121], [6.492, 5.512, 9.115], [6.715, 2.608, 11.218], [1.259, 4.335, 5.762], [4.125, 8.691, 8.306], [1.598, 5.658, 9.652], [7.865, 5.227, 6.978], [2.407, 1.551, 6.038], [9.378, 4.796, 13.485], [8.792, 4.134, 12.138], [0.943, 5.465, 8.185], [9.067, 4.085, 7.057], [7.769, 9.149, 8.97], [7.672, 2.994, 12.514], [0.387, 9.993, 7.588], [9.215, 9.713, 11.57], [2.736, 6.541, 21.291], [1.448, 0.438, 5.342], [9.351, 0.818, 11.428], [8.214, 1.065, 14.86], [7.754, 7.709, 8.276], [9.923, 3.356, 11.235], [8.077, 10.421, 8.043], [6.494, 5.393, 10.725], [4.255, 2.32, 14.11], [0.643, 8.482, 5.405], [5.111, 9.277, 5.966], [0.287, 9.986, 5.964], [4.492, 8.036, 6.85], [2.027, 2.975, 5.305], [0.948, 0.635, 8.589], [1.867, 4.512, 7.265], [3.06, 1.821, 15.09], [7.881, 9.673, 23.494], [5.159, 1.257, 17.362], [4.0, 9.666, 24.98], [1.565, 9.574, 17.59], [1.523, 2.761, 19.722], [2.848, 0.874, 19.15], [10.082, 0.752, 16.658], [1.391, 6.012, 19.929], [8.244, 9.625, 21.242], [9.133, 7.725, 20.771], [0.046, 0.911, 24.591], [4.123, 7.948, 20.849], [6.766, 0.924, 23.21], [8.08, 6.13, 21.414], [7.479, 4.198, 19.257], [5.298, 0.919, 24.604], [6.644, 6.101, 18.437], [2.638, 6.157, 23.5], [2.756, 9.71, 21.377], [1.192, 9.659, 25.018], [2.752, 4.433, 19.543], [4.001, 6.16, 24.981], [5.376, 6.887, 19.784], [1.193, 6.156, 25.018], [9.898, 2.911, 19.154], [6.446, 6.172, 25.032], [1.196, 2.658, 25.017], [1.188, 9.509, 14.78], [4.051, 4.416, 23.016], [0.049, 7.909, 24.595], [4.047, 0.914, 23.019], [0.048, 4.409, 24.594], [3.627, 9.973, 17.668], [5.5, 9.313, 18.083], [4.004, 2.668, 24.973], [8.494, 5.529, 17.342], [6.055, 2.79, 18.681], [1.379, 9.761, 19.682], [5.7, 1.712, 14.577], [3.971, 0.955, 20.974], [3.213, 8.687, 19.192], [9.092, 4.421, 20.818], [9.294, 0.923, 23.007], [7.828, 10.13, 17.324], [9.298, 7.918, 23.011], [4.051, 7.908, 23.022], [9.251, 9.672, 24.965], [5.297, 4.419, 24.606], [7.884, 6.172, 23.499], [5.253, 2.241, 20.314], [6.769, 7.92, 23.214], [6.446, 2.67, 25.026], [6.443, 9.67, 25.023], [7.421, 2.485, 17.118], [8.94, 3.666, 17.558], [5.12, 4.522, 18.045], [1.52, 0.909, 23.203], [9.252, 6.167, 24.972], [8.281, 2.649, 21.391], [7.882, 2.673, 23.495], [2.637, 9.66, 23.501], [1.607, 4.426, 14.174], [9.09, 0.955, 20.742], [0.611, 8.056, 20.416], [9.295, 4.421, 23.01], [1.524, 7.908, 23.21], [6.768, 4.426, 23.215], [1.52, 4.408, 23.204], [2.668, 2.415, 21.35], [9.254, 2.669, 24.967], [5.299, 7.916, 24.608], [2.636, 2.66, 23.496], [3.411, 8.635, 16.185], [7.771, 7.928, 19.227], [6.299, 8.408, 11.79], [0.585, 0.997, 20.538], [1.954, 3.298, 17.438], [3.637, 5.667, 13.882], [-0.191, 6.846, 15.262], [3.48, 5.232, 15.89], [5.853, 6.652, 11.399], [7.375, 0.926, 19.484], [6.817, 0.322, 13.294], [9.766, 10.035, 19.057], [0.473, 5.809, 13.82], [7.97, 9.357, 12.525], [0.546, 6.388, 12.013], [5.955, 1.261, 11.621], [1.989, 0.584, 13.785], [9.841, 6.058, 19.697], [6.79, 9.622, 19.354], [6.561, 7.069, 16.753], [3.116, 4.786, 17.627], [6.151, 9.739, 15.275], [5.252, 8.002, 15.641], [6.589, 0.783, 16.114], [1.96, 6.291, 17.956], [1.474, 2.943, 15.466], [0.628, 4.273, 20.808], [5.422, 9.73, 20.707], [4.964, 6.814, 14.124], [3.028, 5.793, 12.023], [1.358, 8.252, 15.939], [9.877, 3.127, 15.882], [8.605, 7.144, 16.324]]}, "run_times": ["melt and quench of 2 cells with the learned potential PET-MAD, 64 runs (177 atoms): 2,523 to 6,088 s each on 4 vCPUs (AMD EPYC, Intel Xeon).", "r²SCAN relaxation, 128 runs (177 atoms): 108 to 919 s each on 16 vCPUs (AMD EPYC, Intel Xeon).", "HSE06 single point, 4 runs (177 atoms): 481 to 632 s each on 16 vCPUs (AMD EPYC)."]}